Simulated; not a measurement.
{"formula": "YNi2Zn10", "space_group": "Fmmm", "property": "orbital make-up of the electronic states", "method": {"name": "r²SCAN, with Löwdin's projections of the states", "program": "our DFT code", "known_error": "In our tests on 61 crystals, our DFT code and VASP agreed within 0.05 eV on a centre and 1 point on a share nine times in ten, but another choice of orbitals often changes a share by 10 to 60% of itself, and typically moves a centre by 0.1 eV, or by 0.3 for an early metal's d and 0.7 for a metal's p."}, "notes": ["Our DFT code projects the states on free atoms' orbitals, made orthogonal by Löwdin's method, and our own script averages over energy, so counts and shares are approximate.", "A shell's centre is the mean energy of the middle 80% of its filled states, over all its element's atoms, and its marks are the means around their 10% and 90% points. Its count includes its share of the bonds, so a formally empty shell has one too.", "In our tests against measurement (in arXiv:1505.05245 and arXiv:2007.11150), r²SCAN put the d states of Zn and Cd 1.6 to 3.2 eV too high.", "Energies are from the Fermi level, and states are counted down to −12 eV, or −17 for Y 4d and Zn 3d. A shell may have gaps between its marks, so its centre is a mean and needn't be a level. Weight in a distant band can pull a mark far out, and the centre too.", "Densities of states are of both spins, and are converged to about 5%, except beside narrow peaks and in dips. Those at the Fermi level are averaged over about 0.1 eV, so beside a steep edge they take in its tail.", "The d shell of Y is wide enough to take in part of the neighbours' states, so its weight in the filled states and at the Fermi level can be too high."], "caution": "Some of these results are doubtful; see the notes after them.", "values": {"filled_shells": {"Y 4d": {"electrons_per_atom": 2.9, "centre_eV": -2.32, "lower_mark_eV": -6.8, "upper_mark_eV": -0.3}, "Ni 3d": {"electrons_per_atom": 9.0, "centre_eV": -1.8, "lower_mark_eV": -3.2, "upper_mark_eV": -0.8}, "Zn 3d": {"electrons_per_atom": 10.0, "centre_eV": -7.6, "lower_mark_eV": -8.3, "upper_mark_eV": -7.1}}, "states_at_the_fermi_level_per_eV_per_atom": 0.39, "mean_states_per_eV_per_atom_in_ranges_from_the_fermi_level": {"−1.5 to 0 eV": 0.63, "−0.3 to 0 eV": 0.43, "0 to 0.3 eV": 0.4, "0 to 1.5 eV": 0.29}, "shares_at_the_fermi_level_percent": {"Ni 3d": 24, "Y 4d": 22, "Zn 3d": 2, "the rest": 53}, "states_at_the_fermi_level_per_eV_per_atom_of_its_element": {"Y 4d": 1.12, "Ni 3d": 0.61, "Zn 3d": 0.01}}, "structure": {"cell": {"a": 4.97, "b": 12.304, "c": 12.285}, "sites": [["Y", "4a", 0, 0, 0], ["Ni", "8e", 0.25, 0.25, 0], ["Zn", "8d", 0.25, 0, 0.25], ["Zn", "16m", 0, 0.1133, 0.3941], ["Zn", "16m", 0, 0.181, 0.1671]], "relaxed_in": "r²SCAN", "starting_structure": "a calculated one from the Alexandria database"}, "ground_state": {"method": "r²SCAN", "program": "our DFT code", "energy_above_hull_meV_per_atom": 43, "magnetic_order": "none"}, "notes_on_the_results": {"notes": ["Within 1.5 eV of the Fermi level the density of states, per eV and atom and averaged over about 0.1 eV, is highest (1.22) at the lower end of that range. Within 1.5 eV of the Fermi level it is lowest (0.22) at +0.85 eV.", "The rest of the states lies in shells that aren't named, such as most elements' outer s, or in no orbital, as between the atoms. At the Fermi level it is so large that the named shells are a poor description. Most metals' empty p shells aren't projected on, so their neighbours' counts and shares take in part of that weight."]}, "run_times": {"this_property": ["Our DFT code, r²SCAN single point with density of states (13 atoms, 8×8×8 k-mesh, 15×15×15 k-mesh for the density of states): 47 s on 16 vCPUs (AMD EPYC)."]}}